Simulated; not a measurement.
{"formula": "Zn8Se7S", "space_group": "F-43m", "property": "lattice thermal conductivity", "of": {"temperature_K": 600}, "method": {"name": "the phonons' Boltzmann equation with three-phonon, four-phonon and isotope scattering, and wave-like tunnelling between branches, on forces from r²SCAN", "program": "The DFT code, phono3py 4.13 and FourPhonon 1.3, with our own scripts for the force constants", "known_error": "In our test of r²SCAN near 300 K on 44 crystals that are bonded in three dimensions, it lay typically 13% above single crystals' measured values and 50% above polycrystals', and one in ten was off by a factor of 2."}, "notes": ["The conductivity is the ordered model's. Scattering by disorder is left out, so the disordered alloy's may be several times lower, above all where it mixes unlike masses.", "The conductivity is a mean over directions, for the perfect lattice as it is at 0 K, whether or not that survives to this temperature.", "The force constants were fitted to the forces in 54 randomly displaced supercells, with Born charges found by perturbation theory with r²SCAN.", "The strongest bonds set the cubic forces' share, which says little of a loosely held atom.", "The carriers' medians are weighted by the heat that each mode carries, and that of the free path needn't be the product of the other two. These medians follow whichever modes still carry the heat, so more scattering can raise them.", "Branches are counted from the lowest at each wavevector.", "The phonons' mesh has 343 wavevectors, and a listed mode's share of the heat is that of all its equivalent wavevectors together. The modes nearest Γ also stand for the longer waves that the mesh misses, so their shares, and those of the lowest frequencies, depend on the mesh. The four-phonon rates are sampled at random, so the lifetime and share of a mode that is scattered mostly that way can be far off.", "Tunnelling between branches is in the conductivity, and is left out of the shares of the heat and of the medians. Tunnelling isn't calculated again for any figure in grains, with one isotope or without four-phonon scattering.", "The grains' walls are taken to scatter every phonon.", "This cell is nearly made up of copies of a smaller one, whose branches it folds together, so tunnelling's share isn't settled. In our test, on structures that a learned potential relaxed and with its forces, practically pure MgO, Si and AlN in cells of 16 to 64 atoms got 11 to 25% less conductivity than in their own cells, and up to 22% of it counted as tunnelling, against under 1%.", "Wavevectors q are in the reciprocal axes of the conventional cell.", "The remaining notes are on the crystal's structure and ground state.", "The gap in r²SCAN is typically 20 to 30% too narrow, by our tests."], "structure": {"cell": {"a": 11.264}, "sites": [["Zn", "16e", 0.1252, 0.1252, 0.1252], ["Zn", "16e", 0.6216, 0.6216, 0.6216], ["Se", "4a", 0, 0, 0], ["Se", "24g", 0.5006, 0.25, 0.25], ["S", "4b", 0.5, 0.5, 0.5]], "relaxed_in": "r²SCAN", "starting_structure": "an ordered model of a disordered alloy, made by putting other elements into a structure from the Materials Project or the Crystallography Open Database and relaxing it with the learned potential PET-OMat"}, "values": {"conductivity_W_per_m_K": 6.5, "isotopically_pure_conductivity_W_per_m_K": 6.6, "conductivity_in_100_nm_grains_W_per_m_K": 3.8, "lattice_thermal_diffusivity_mm2_per_s": 3.6, "isochoric_heat_capacity_MJ_per_m3_K": 1.83, "heat_carriers": {"median_free_path_nm": 80, "median_speed_km_per_s": 2.2, "median_lifetime_ps": 29, "percent_of_heat_capacity_that_carries_half_the_heat": 0.95}, "frequency_below_which_heat_is_carried_cm-1": {"50%": 38, "90%": 91}, "percent_of_heat_by_frequency_cm-1": {"0 to 20": 11, "20 to 40": 41, "40 to 60": 20, "60 to 80": 12, "80 to 100": 7, "100 to 120": 3, "over 120": 5}, "percent_of_heat_by_branch": {"1": 30, "2": 21, "3": 20, "4": 3, "5": 1, "6": 4, "7 to 48": 22}, "modes_that_carry_the_most_heat": [{"branch": 3, "at": "q = (2/7, 0, 0)", "equivalent_wavevectors": 6, "frequency_cm-1": 36, "speed_km_per_s": 4.2, "lifetime_ps": 73, "percent_of_heat": 7.2}, {"branch": 3, "at": "q = (1/7, 1/7, 1/7)", "equivalent_wavevectors": 8, "frequency_cm-1": 36, "speed_km_per_s": 4.8, "lifetime_ps": 35, "percent_of_heat": 6.7}, {"branch": 2, "at": "q = (1/7, 1/7, 1/7)", "equivalent_wavevectors": 8, "frequency_cm-1": 16, "speed_km_per_s": 2.1, "lifetime_ps": 160, "percent_of_heat": 5.5}, {"branch": 1, "at": "q = (1/7, 1/7, 1/7)", "equivalent_wavevectors": 8, "frequency_cm-1": 16, "speed_km_per_s": 2.1, "lifetime_ps": 160, "percent_of_heat": 5.5}, {"branch": 1, "at": "q = (3/7, 1/7, 1/7)", "equivalent_wavevectors": 24, "frequency_cm-1": 33, "speed_km_per_s": 2.5, "lifetime_ps": 44, "percent_of_heat": 4.5}, {"branch": 3, "at": "q = (2/7, 2/7, 0)", "equivalent_wavevectors": 12, "frequency_cm-1": 54, "speed_km_per_s": 4.2, "lifetime_ps": 23, "percent_of_heat": 3.8}, {"branch": 2, "at": "q = (3/7, 1/7, 1/7)", "equivalent_wavevectors": 24, "frequency_cm-1": 34, "speed_km_per_s": 2.2, "lifetime_ps": 40, "percent_of_heat": 3.4}, {"branch": 1, "at": "q = (2/7, 2/7, 0)", "equivalent_wavevectors": 12, "frequency_cm-1": 23, "speed_km_per_s": 1.8, "lifetime_ps": 110, "percent_of_heat": 3.4}], "heat_capacity_weighted_anharmonic_linewidth_percent_of_frequency": 3.2, "that_linewidth_without_four_phonon_scattering_percent": 1.7, "cubic_forces_at_classical_thermal_displacements_percent_of_harmonic": 29, "four_phonon_percent_of_heat_carrying_phonons_scattering": 23, "tunnelling_percent_of_conductivity": null}, "ground_state": {"method": "r²SCAN", "program": "dft", "energy_above_hull_meV_per_atom": 5, "magnetic_order": "none"}, "notes_on_the_results": {"notes": ["The conductivity would be 31% higher without four-phonon scattering, and 1% lower in the relaxation-time approximation.", "Our own correction for the longest sound waves, which phono3py's mesh samples poorly, gives 15% of the conductivity.", "A separate calculation of its harmonic spectrum, by frozen waves, found no imaginary mode at its own wavevectors."]}, "run_times": {"this_property": ["Drawing of randomly displaced supercells: 2 s on 4 vCPUs (AMD EPYC).", "r²SCAN single point, 6 runs (48 atoms, 4 k-points): 25 to 27 s each on 4 vCPUs (AMD EPYC), summing to 2.6 min.", "r²SCAN single point, 52 runs: from 12 s (64 atoms, 4 k-points) to 53 s (80 atoms, 12 k-points) on 16 vCPUs (AMD EPYC), summing to 18 min.", "r²SCAN DFPT permittivity and Born charges with their ground state (16 atoms, 4×4×4 k-mesh, 4×4×4 k-mesh for the density and further k-points of its own for the field's response): 32 s on 16 vCPUs (AMD EPYC).", "phono3py and FourPhonon, phonon Boltzmann transport with three-phonon scattering and randomly sampled four-phonon processes, after a fit of force constants to given forces (16 atoms, 343 three-phonon q-points): 51 s on 16 vCPUs (AMD EPYC).", "Together these used 5.4 vCPU-hours."]}}